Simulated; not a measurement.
{"formula": "LiNbO2", "space_group": "R3m", "property": "Seebeck coefficient against doping and temperature", "of": {"carriers": "electrons"}, "method": {"name": "Boltzmann equation at a constant relaxation time, on r²SCAN's bands with spin–orbit coupling", "program": "The DFT code and BoltzTraP2 26.3.1", "known_error": "In our only tests with gaps over 1 eV in r²SCAN, on three oxides and TiCoSb, whose gaps reach 2.2 eV, it fell short of all 14 measured coefficients, typically by a third."}, "notes": ["BoltzTraP2 interpolated the bands from 297 k-points that symmetry leaves distinct, and misses further points near the edges by about 1 meV.", "Each mass is that of one parabolic band with as many electrons and the same conductivity or Seebeck coefficient.", "The values without an axis are for grains of all orientations side by side.", "While one sign of carrier conducts, the coefficient depends on how the relaxation time changes with energy, and not on its length. The second set of values has scattering in proportion to the density of states, which in doped crystals missed measurements by more, nearly always falling short, and sometimes had the wrong sign.", "Doping only moves the Fermi level in the static crystal's bands, which is crude at 10²¹ per cm³. Phonon drag and polarons are left out, and whether the crystal can be so doped or so heated isn't calculated.", "The remaining notes are on the crystal's structure and ground state.", "The gap in r²SCAN is typically 20 to 30% too narrow, by our tests."], "caution": "Some of these results are doubtful; see the notes after them.", "values": {"net_doping_per_cm3": [1e+18, 1e+19, 1e+20, 1e+21], "seebeck_coefficient_microvolt_per_K": {"300 K": [-730, -532, -337, -157], "600 K": [-818, -620, -422, -228], "900 K": [-862, -663, -465, -268]}, "seebeck_coefficient_with_scattering_by_density_of_states_microvolt_per_K": {"300 K": [-649, -452, -266, -132], "600 K": [-778, -579, -383, -201], "900 K": [-834, -636, -439, -247]}, "seebeck_coefficient_by_axis_microvolt_per_K": {"a": {"300 K": [-724, -526, -332, -153], "600 K": [-816, -618, -420, -228], "900 K": [-863, -665, -467, -270]}, "c": {"300 K": [-778, -580, -381, -178], "600 K": [-827, -629, -430, -228], "900 K": [-854, -656, -457, -257]}}, "conductivity_over_relaxation_time_1e18_per_ohm_m_s": {"300 K": [0.0092, 0.092, 0.91, 8.8], "600 K": [0.0092, 0.092, 0.92, 9.3], "900 K": [0.0096, 0.096, 0.96, 9.7]}, "conductivity_over_relaxation_time_by_axis_1e18_per_ohm_m_s": {"a": {"300 K": [0.012, 0.12, 1.2, 11], "600 K": [0.012, 0.12, 1.2, 12], "900 K": [0.012, 0.12, 1.2, 13]}, "c": {"300 K": [0.0031, 0.031, 0.32, 3.8], "600 K": [0.0039, 0.039, 0.39, 4.1], "900 K": [0.0041, 0.041, 0.41, 4.1]}}, "fermi_level_above_the_conduction_band_bottom_eV": {"300 K": [-0.15, -0.09, -0.03, 0.05], "600 K": [-0.35, -0.24, -0.11, 0.02], "900 K": [-0.58, -0.4, -0.22, -0.03]}, "conductivity_mass_in_electron_masses": {"300 K": [3.1, 3.1, 3.1, 3.2], "600 K": [3.0, 3.0, 3.0, 3.0], "900 K": [2.9, 2.9, 2.9, 2.9]}, "seebeck_mass_in_electron_masses": {"300 K": [6.3, 6.3, 6.4, 6.5], "600 K": [6.2, 6.2, 6.2, 6.1], "900 K": [5.8, 5.8, 5.8, 5.7]}, "highest_power_factor_over_relaxation_time_1e10_W_per_m_K2_s": {"300 K": 22, "600 K": 48, "900 K": 70}, "doping_at_that_power_factor_per_cm3": {"300 K": 1e+21, "600 K": 1e+21, "900 K": 1e+21}, "seebeck_coefficient_at_that_power_factor_microvolt_per_K": {"300 K": -157, "600 K": -228, "900 K": -268}, "gap_of_these_bands_eV": 1.83}, "structure": {"cell": {"a": 2.896, "c": 15.904}, "sites": [["Li", "3a", 0, 0, 0], ["Nb", "3a", 0, 0, 0.1717], ["O", "3a", 0, 0, 0.4216], ["O", "3a", 0, 0, 0.5889]], "relaxed_in": "r²SCAN", "starting_structure": "a calculated one from the Alexandria database"}, "ground_state": {"method": "r²SCAN", "program": "dft", "energy_above_hull_meV_per_atom": 26, "magnetic_order": "none"}, "notes_on_the_results": {"notes": ["The bands have a gap of 1.83 eV, against a gap of 1.88 eV without spin–orbit coupling.", "Within 0.3 eV of their bottom, the conduction bands have minima at the zone-boundary point k = (0, 0, 1.5) (one valley) and at the zone-boundary point k = (0, 0, 1.5) (one valley, 0.11 eV higher). Here k is in the reciprocal axes of the conventional cell. Valleys with a barrier of under 15 meV between them count as one.", "The highest power factor is sought among the dopings of 10¹⁷ to 10²¹ per cm³ that give the coefficient the carriers' own sign, and leave the Fermi level within 0.5 eV of the gap. At 300, 600 and 900 K it is still rising at one of those limits.", "The remaining notes are on the crystal's structure and ground state.", "The crystal lies 26 meV per atom above another structure of this formula, a measured one (COD 1008671) in space group P6_3/mmc."]}, "run_times": {"this_property": ["r²SCAN+SOC single point with band energies, 3 runs (4 atoms, 256 k-points): from 6 s (bands at 3 k-points) to 17 s (bands at 194 k-points) on 4 vCPUs (AMD EPYC), summing to 35 s.", "BoltzTraP2, band interpolation and Boltzmann transport (4 atoms, 6 bands, 297 irreducible k-points): 14 s on 4 vCPUs (AMD EPYC).", "BoltzTraP2, band interpolation and search for valleys (4 atoms, 6 bands, 297 irreducible k-points): 8 s on 4 vCPUs (AMD EPYC).", "Together these used 3.8 vCPU-minutes."]}}